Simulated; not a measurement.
{"formula": "Sr2Ir3PdAs4", "space_group": "P-4m2", "property": "Mössbauer parameters", "of": {"nucleus": "193Ir"}, "method": {"name": "r²SCAN", "program": "dft", "known_error": "These runs use's own PAW data, which differ from the ground state's."}, "notes": ["Spin–orbit coupling is left out, which can move the gradients at and beside Ir. In our tests it moved some heavy elements' by next to nothing, and Bi's in Bi₂Se₃ by over half."], "structure": {"cell": {"a": 4.42, "c": 9.789}, "sites": [["Sr", "2g", 0, 0.5, 0.2564], ["Ir", "1a", 0, 0, 0], ["Ir", "2g", 0, 0.5, 0.6139], ["Pd", "1b", 0.5, 0.5, 0], ["As", "1c", 0.5, 0.5, 0.5], ["As", "1d", 0, 0, 0.5], ["As", "2g", 0, 0.5, 0.866]], "relaxed_in": "r²SCAN", "starting_structure": "a calculated one from the Alexandria database"}, "values": {"sites": {"Ir1": {"isomer_shift_mm_per_s": -0.82, "quadrupole_splitting_mm_per_s": -0.88, "Vzz_1e21_V_per_m2": -5.72, "asymmetry": 0, "Vzz_axis": "along c"}, "Ir2": {"isomer_shift_mm_per_s": 0.21, "quadrupole_splitting_mm_per_s": -0.64, "Vzz_1e21_V_per_m2": -4.15, "asymmetry": 0.12, "Vzz_axis": "along c (towards a neighbouring As)"}}, "mean_isomer_shift_mm_per_s": -0.14}, "ground_state": {"method": "r²SCAN", "program": "dft", "energy_above_hull_meV_per_atom": 64, "magnetic_order": "none"}, "notes_on_the_results": {"notes": ["The parameters are for atoms at rest. Velocities are for the γ ray of 73 keV. The splitting has the sign of eQVzz, for the ground level's tabulated quadrupole moment Q of +751 mb (Stone, IAEA, INDC(NDS)-0833, 2021). A site's number counts its element's sites in the structure's order.", "By Löwdin's projections in the DFT code, Ir1's d orbitals hold 8.14 electrons, and dxy + dx²−y² − (dxz + dyz)/2 − dz² is −0.22, with z along the axis of Vzz; Ir2's d orbitals hold 8.09 electrons, and dxy + dx²−y² − (dxz + dyz)/2 − dz² is −0.17, with z along the axis of Vzz. These counts move charge from anions to cations, so they compare only between sites with like neighbours, and to about 0.03 electron. A positive imbalance makes Vzz more positive, but uneven p orbitals, which aren't counted, often outweigh it.", "The isomer shift is against Ir metal, from the density at the nucleus by a straight line that is fitted to the measured shifts of 7 sites. So few sites make the known error itself unsure, and five of them are complex ions, which we calculated in salts of our own choice."]}, "run_times": {"this_property": ["r²SCAN single point with electric field gradients (10 atoms, 2,028 k-points): 4.6 min on 4 vCPUs (Intel Xeon).", "r²SCAN single point with electric field gradients on a coarser k-mesh as a check (10 atoms, 968 k-points): 72 s on 4 vCPUs (Intel Xeon).", "r²SCAN single point (10 atoms, 486 k-points): 38 s on 4 vCPUs (AMD EPYC).", "Together these used 26 vCPU-minutes."]}}